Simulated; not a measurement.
{"formula": "CaMg(CO3)2", "space_group": "R-3", "property": "the elastic constants, and the bulk, shear and Young's moduli, in HSE06+D3", "method": {"name": "small strains in HSE06, starting from the crystal as relaxed in HSE06+D3", "program": "dft", "run_in": "HSE06+D3", "as_run": ["The DFT code strained the relaxed crystal in HSE06+D3. Its stresses are corrected for a coarse k-mesh by runs of r²SCAN+rVV10."], "by_quantity": ["bulk modulus: HSE06+D3, Hill's mean"], "in_general": "The crystal is relaxed in HSE06, with D3 dispersion if its ground state is in HSE06+D3 or has layers, chains or molecules, and strained slightly along each independent direction, in its magnetic order. Each cell's atoms are relaxed on a coarse k-mesh, and r²SCAN's change of stress on a fine one corrects for that, except in magnetic, correlated or nearly gapless insulators. The moduli are Hill's means at 0 K. The DFT code relaxes the crystal and each strained cell's atoms, and gives the stresses. Our own scripts combine them and fit the constants."}, "notes": ["The DFT code strained the relaxed crystal in HSE06+D3. Its stresses are corrected for a coarse k-mesh by runs of r²SCAN+rVV10."], "structure": {"cell": {"a": 4.785, "c": 15.855}, "sites": [["Ca", "3a", 0, 0, 0], ["Mg", "3b", 0, 0, 0.5], ["C", "6c", 0, 0, 0.2427], ["O", "18f", 0.0341, 0.2823, 0.2438]], "relaxed_in": "HSE06+D3", "starting_structure": "a measured one from the Crystallography Open Database"}, "values": {"bulk_modulus_in_HSE06+D3_in_GPa": 101, "shear_modulus_in_HSE06+D3_in_GPa": 50, "Young's_modulus_in_HSE06+D3_in_GPa": 128}, "notes_on_the_results": {"notes": ["Elastic constants in GPa (atoms relaxed under strains of about 1%, x along a and y in the plane of a and b): C₁₁ = 218, C₁₂ = 73.4, C₁₃ = 63.0, C₃₃ = 119, C₄₄ = 44.2, C₁₄ = 21.4, C₁₅ = −13.6.", "A polycrystal, by Hill's mean: bulk modulus 101 GPa, shear modulus 49.7 GPa, Young's modulus 128 GPa, Poisson's ratio 0.29.", "Held at the hybrid's lattice and not its own, and with its atoms relaxed, r²SCAN+rVV10 gives a bulk modulus of 105 GPa and a shear modulus of 49.0 GPa."]}, "run_times": {"this_calculation": ["r²SCAN+rVV10 relaxation in a fixed cell for the elastic constants, 5 runs (10 atoms, 196 k-points): from 18 s (6 steps) to 62 s (5 steps) on 16 vCPUs, summing to 2.6 min.", "HSE06+D3 relaxation in a fixed cell for the elastic constants, 4 runs (10 atoms, 32 k-points): from 37 s (3 steps) to 2.3 min (4 steps) on 16 vCPUs (Intel Xeon), summing to 4.4 min.", "r²SCAN+rVV10 single point for the elastic constants, 8 runs (10 atoms): from 5 s to 14 s (both of those: 32 k-points) on 4 vCPUs (Intel Xeon), summing to 79 s.", "Together these used 2.0 vCPU-hours."]}}